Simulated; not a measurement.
{"formula": "ScCuAu2", "space_group": "Pmmn", "property": "relaxed structure and formation energy", "method": {"name": "r²SCAN", "program": "our DFT code", "known_error": "On alloys and other crystals with few anions or none in our tests, it missed measured formation enthalpies by 0.05 eV per atom and volumes by 1.5% on average. Its competing phases and elements may have used any of our builds. Put on one zero, their energies agreed within 0.13 meV per atom in nine of ten, but about one magnetic run in fifty ended in another state."}, "notes": ["A learned potential took the relaxation's first steps, and DFT finished it. No distortion of lower symmetry was looked for, except any that an order of spins or orbitals brings, so the crystal may be unstable against one.", "The values with spin–orbit coupling rest on a further run, with no atom moved. All the others leave it out. In our tests on six compounds, our DFT code and VASP differed by 0.01 eV per atom on average in the coupling's effect on the formation energy.", "The hull is built from a list of measured and predicted phases of these elements, in the same method. Most of those were relaxed by a learned potential and then loosely by DFT, which in a few left the potential's cell as it was.", "In our tests the cohesive energies of 22 transition metals missed by 0.4 eV per atom on average, and a compound carries its elements' errors in proportion.", "The states at the Fermi level are averaged over about 0.1 eV.", "The formation energy is relative to hcp Sc (ferromagnetic in r²SCAN, unlike the real metal; the moments lower that metal by about 40 meV per Sc atom), fcc Cu and fcc Au.", "Our list of phases has no other structure of this formula, so none was compared."], "values": {"formation_energy_eV_per_atom": -0.556, "energy_above_hull_meV_per_atom": 99, "cohesive_energy_eV_per_atom": 4.25, "band_gap_eV": 0.0, "states_at_fermi_level_per_eV_per_atom": 0.42, "unenhanced_sommerfeld_coefficient_mJ_per_K2_per_mol_of_atoms": 0.99, "density_g_per_cm3": 12.52, "volume_Å3_per_atom": 16.66, "magnetic_order": "none", "formation_energy_with_spin_orbit_eV_per_atom": -0.576, "band_gap_with_spin_orbit_eV": 0.0, "states_at_fermi_level_with_spin_orbit_per_eV_per_atom": 0.42, "dimensions_of_bonding": 3, "is_polar": false, "nearest_neighbours_Å": {"Sc–Au": 2.77, "Cu–Au": 2.81}, "neighbours": {"Sc": "8 Au (2 at 2.77, 4 at 2.86 and 2 at 2.90 Å) and 4 Cu (2 at 2.88 and 2 at 2.94 Å) [anticuboctahedron]", "Cu": "8 Au (2 at 2.81, 2 at 2.83 and 4 at 2.86 Å) and 4 Sc (2 at 2.88 and 2 at 2.94 Å) [anticuboctahedron]", "Au": "4 Sc (1 at 2.77, 2 at 2.86 and 1 at 2.90 Å), 4 Cu (1 at 2.81, 1 at 2.83 and 2 at 2.86 Å) and 4 Au (1 at 2.90, 2 at 2.92 and 1 at 2.97 Å) [anticuboctahedron]"}, "lowest_mixture_of_other_formulas": [{"formula": "ScAu2", "space_group": "I4/mmm", "share_of_atoms": 0.75, "formation_energy_eV_per_atom": -0.874, "structure_is_from": "the Materials Project"}, {"formula": "Cu", "share_of_atoms": 0.25}], "energy_above_that_mixture_meV_per_atom": 99}, "structure": {"origin_choice": 2, "cell": {"a": 4.693, "b": 5.869, "c": 4.837}, "sites": [["Sc", "2a", 0.25, 0.25, 0.1635], ["Cu", "2b", 0.25, 0.75, 0.1825], ["Au", "4e", 0.25, 0.503, 0.6795]], "relaxed_in": "r²SCAN", "before_relaxation": {"source": "a calculated one from the Open Quantum Materials Database", "space_group": "Pmmn", "origin_choice": 2, "cell": {"a": 4.738, "b": 5.92, "c": 4.881}, "sites": [["Sc", "2a", 0.25, 0.25, 0.1649], ["Cu", "2b", 0.25, 0.75, 0.1826], ["Au", "4e", 0.25, 0.5025, 0.6806]]}}, "notes_on_the_results": {"notes": ["No lower state came from starting with parallel or opposed spins."]}, "run_times": {"relaxation_and_ground_state": ["The learned potential PET-MAD, first guess at the structure, which DFT may not use (8 atoms): 18 s on 4 vCPUs (AMD EPYC).", "Our DFT code, r²SCAN single point, 9 runs (8 atoms): from 14 s (240 k-points, light settings) to 34 s (672 k-points) on 4 vCPUs (Intel Xeon), summing to 2.9 min.", "Our DFT code, r²SCAN single point, 4 runs (16 atoms, spin-polarised, light settings): from 9 s to 11 s (both of those: 120 k-points) on 16 vCPUs (AMD EPYC), summing to 39 s.", "Our DFT code, r²SCAN relaxation (8 atoms, 300 k-points, 5 steps): 8 s on 16 vCPUs (AMD EPYC).", "Our DFT code, r²SCAN single point with band energies (8 atoms, 336 k-points, bands at 270 k-points): 7 s on 16 vCPUs (AMD EPYC).", "Our DFT code, r²SCAN single point with density of states (8 atoms, 180 k-points, 1,440-point k-mesh for the density of states): 8 s on 16 vCPUs (AMD EPYC).", "Our DFT code, r²SCAN+SOC single point with density of states (8 atoms, 180 k-points, 1,440-point k-mesh for the density of states): 33 s on 16 vCPUs (Intel Xeon).", "Together these used 38 vCPU-minutes."]}}